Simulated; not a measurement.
{"material": "amorphous SiO₂/largely crystalline HfO₂ with an oxide layer of 50% Lu and 50% V", "family": "dipole layers between amorphous silica and largely crystalline hafnia", "design": {"dopant": "V", "codopant": "Lu", "share": 50}, "added_cations_1e14_per_cm2": {"Lu": 3.63, "V": 3.63}, "method": "Learned potentials made this structure. NEP89 quenched the two films, and PET-MAD relaxed them, and then, with every mass set to 25 u, melted the middle of the stack at 5000 K, held it at 3200 K for 4.5 ps, cooled it to 1400 K in 9 ps and then to 100 K, and relaxed it. r²SCAN at 500 eV (PAW, Γ point, dipole correction) then relaxed it for up to 12 steps, towards 0.12 eV/Å. Atoms tagged 0 stayed where the potentials put them, and those tagged 2 moved as one body. The undoped stacks' and crystalline oxides' values were calculated beforehand in the DFT code, with the same PAW files. A threshold shift is the vacuum step of a blank, which is the same stack with a layer of HfO₂, less this stack's.", "check_against_measurements": "This method missed its check: for six elements, differences between mean shifts were 0.32 V off, where 0.25 was allowed and predicting no change gives 0.44. That supports a large change's direction, and not its size. The other quantities are unchecked. No measured shift was compared for Lu. No measured shift was compared for V.", "limits": "There is no silicon channel, gate metal or fixed charge, and the layer was put at the interface by hand. The potentials have no explicit long-range electrostatics. PET-MAD's energies favour large dipoles more than r²SCAN's do, so it probably exaggerates differences between layers. The slab's free faces can set its gap. The melt's height is fixed by an assumed volume for each oxide, which the added thickness mostly repeats.", "note": "This is one small glass. Its step scatters from glass to glass by 0.6 to 1.2 V, depending on the layer, so only the mean of many is a prediction. A state's shares are as the DFT code divides it among the atoms, and another division would give other shares.", "zero_of_the_shifts": "The blank only adds HfO₂ to HfO₂, which should shift nothing, yet its vacuum step lies 0.26 ± 0.05 V from that of the stack with no layer, for an unknown cause. So the zero of these shifts is unsure by about that much, and those from the blank were mostly more negative than the measured ones. This layer's mean shift is negative from the blank and positive from the stack with no layer, so the calculation doesn't show which way it moves a threshold.", "threshold_shift_of_all_cells_V": {"mean": -0.132, "standard_error": 0.076, "cells": 128, "mean_from_the_stack_with_no_layer": 0.132}, "r2SCAN": {"vacuum_step_hafnia_less_silica_eV": -1.844, "slab_gap_eV": 1.76, "highest_filled_state_shares": {"O": 0.88, "Si": 0.02, "Hf": 0.0, "Lu": 0.09, "V": 0.0}, "lowest_empty_state_shares": {"O": 0.28, "Si": 0.0, "Hf": 0.01, "Lu": 0.02, "V": 0.69}, "threshold_shift_V": 0.256, "largest_force_left_eV_per_angstrom": 0.067, "dopants": {"Lu": {"effective_coordination_number": 5.11, "oxygen_bond_angstrom": 2.189, "share_of_its_oxygens_on_Si": 0.33, "share_of_its_oxygens_on_Hf": 0.44}, "V": {"effective_coordination_number": 3.99, "oxygen_bond_angstrom": 1.734, "share_of_its_oxygens_on_Si": 0.19, "share_of_its_oxygens_on_Hf": 0.44}}, "Si_O_Si_bridges": 43, "oxygens_on_one_Si": 10, "O_O_bonds": 0}, "structure_from_the_learned_potentials": {"cell_angstrom": [10.5, 10.5, 30.0], "elements": "O Si O O Si O O O O O O O Si Si O O Si Si O O Si O O O O O O Si Si O Si Si O Si Si Si O Si O O O Si Si O O O O O Si Si O O Si Si O O O O O O Si O O O O Si O O O O Si O O O O Hf O O Hf O O O O O O O Hf O O O O O O Hf O O O O Hf O O O Hf Hf O O Hf Hf O O O O O O O O Hf O Hf O Hf Hf O Hf O Hf O Hf O Hf Hf O Hf O O Hf O Hf Hf O O Hf O Hf O O O Lu O V O V O O Lu O Lu O O V O Lu O O V O O O", "tags": "111010100010011100000100100111111011000101011111000100100001010010110010122222112211112221212122112212111122211111121222122221212111212122211211111111111111111111111111", "positions_angstrom": [[4.473, 3.934, 10.651], [7.472, 3.724, 12.484], [0.916, 2.543, 11.973], [10.174, 3.996, 5.438], [8.894, 1.549, 10.762], [6.128, 1.006, 5.916], [9.36, 0.756, 12.092], [4.032, 7.667, 8.539], [0.287, 7.834, 7.754], [8.171, 8.088, 8.103], [5.617, 1.312, 10.417], [9.475, 1.37, 5.829], [5.433, 10.312, 6.81], [3.163, 4.025, 9.676], [10.032, 8.681, 10.095], [1.212, 10.355, 11.555], [9.619, 8.668, 8.504], [2.504, 10.096, 7.072], [2.319, 4.42, 5.816], [2.261, 8.677, 6.27], [0.765, 8.012, 6.209], [6.943, 7.116, 10.172], [1.303, 0.606, 6.699], [10.314, 9.224, 5.599], [6.825, 7.303, 12.891], [5.412, 8.695, 6.493], [7.575, 3.194, 5.74], [10.047, 8.33, 14.045], [4.931, 0.254, 11.466], [2.526, 5.271, 10.568], [6.345, 6.484, 11.527], [0.463, 1.023, 12.41], [10.398, 4.239, 9.998], [4.936, 7.294, 7.235], [3.813, 5.166, 11.61], [0.728, 2.896, 10.398], [6.409, 2.52, 8.042], [6.594, 1.3, 9.103], [6.242, 6.45, 7.682], [2.157, 2.767, 9.68], [8.523, 5.543, 8.662], [0.775, 8.831, 11.17], [10.264, 0.127, 6.483], [7.989, 0.813, 9.685], [10.217, 6.098, 19.033], [6.868, 5.003, 11.669], [4.725, 6.518, 11.528], [6.107, 9.987, 12.473], [9.132, 2.937, 6.146], [0.816, 5.0, 6.07], [6.099, 10.469, 8.293], [2.105, 8.125, 10.544], [6.217, 2.586, 6.417], [9.75, 4.507, 8.536], [8.512, 4.318, 13.544], [9.269, 3.171, 7.75], [0.504, 5.069, 7.668], [4.152, 6.164, 6.359], [0.719, 6.55, 5.506], [4.344, 9.495, 10.594], [3.755, 4.588, 6.589], [0.18, 9.214, 15.271], [2.544, 9.824, 8.664], [3.454, 4.271, 8.153], [0.281, 8.196, 12.61], [7.463, 6.754, 8.675], [6.825, 4.224, 16.293], [10.253, 1.723, 9.89], [3.888, 0.28, 6.669], [4.923, 3.544, 6.091], [3.304, 8.73, 9.605], [9.679, 10.195, 7.946], [8.739, 8.688, 19.126], [2.793, 2.411, 22.542], [0.067, 2.403, 22.737], [4.197, 7.652, 23.032], [2.825, 0.654, 24.493], [8.076, 0.655, 24.493], [3.167, 9.261, 20.464], [4.344, 7.613, 20.896], [0.061, 5.899, 22.741], [8.071, 4.154, 24.508], [0.871, 2.266, 19.19], [2.823, 6.261, 19.36], [8.248, 4.354, 18.711], [1.53, 8.108, 20.616], [9.444, 4.15, 23.032], [2.821, 4.151, 24.503], [0.386, 0.648, 24.552], [9.464, 4.092, 16.486], [2.784, 5.897, 22.545], [9.845, 6.939, 14.812], [8.034, 5.897, 22.547], [0.951, 6.206, 20.673], [8.043, 2.413, 22.547], [0.067, 9.398, 22.733], [4.232, 0.533, 20.881], [8.77, 10.104, 16.916], [1.534, 2.402, 24.124], [8.073, 7.65, 24.498], [9.62, 7.391, 21.01], [5.632, 7.657, 24.562], [6.188, 7.865, 17.432], [8.081, 0.032, 18.784], [6.61, 4.563, 20.578], [1.636, 0.238, 20.43], [4.197, 4.154, 23.032], [6.785, 2.405, 24.129], [5.313, 9.402, 22.74], [4.751, 4.678, 18.225], [6.736, 1.263, 19.963], [6.298, 2.924, 13.22], [9.284, 4.274, 20.958], [3.987, 4.05, 20.9], [8.655, 2.052, 18.377], [0.382, 7.651, 24.557], [1.718, 0.68, 18.313], [5.637, 0.654, 24.555], [9.449, 7.648, 23.029], [5.63, 4.154, 24.561], [10.369, 9.342, 20.342], [4.202, 0.655, 23.028], [2.821, 7.65, 24.5], [6.781, 5.903, 24.132], [5.318, 2.406, 22.739], [7.815, 2.98, 20.304], [5.31, 5.905, 22.746], [4.995, 0.838, 19.012], [2.791, 9.401, 22.544], [4.84, 5.692, 20.074], [8.243, 5.964, 20.023], [1.398, 4.32, 20.365], [1.533, 9.398, 24.124], [9.246, 0.477, 20.629], [8.043, 9.401, 22.545], [2.438, 2.655, 20.493], [0.379, 4.149, 24.558], [9.454, 0.65, 23.027], [6.783, 9.402, 24.126], [3.393, 2.052, 18.784], [6.217, 9.761, 18.246], [1.529, 5.898, 24.128], [0.47, 9.617, 18.425], [9.992, 0.632, 15.564], [0.6, 1.001, 13.981], [8.589, 9.152, 13.822], [6.491, 6.797, 19.2], [8.416, 5.508, 15.174], [3.985, 1.033, 12.472], [5.28, 3.625, 16.993], [5.96, 2.188, 17.648], [2.73, 6.379, 17.602], [3.577, 4.608, 13.065], [8.308, 1.939, 15.768], [0.242, 4.091, 18.332], [3.487, 9.932, 18.568], [9.849, 8.16, 17.153], [4.234, 3.23, 15.779], [8.16, 2.886, 11.255], [8.146, 3.082, 16.975], [1.565, 7.48, 17.249], [4.331, 2.763, 13.593], [6.176, 8.786, 15.114], [0.831, 1.376, 16.69], [6.854, 8.904, 13.611], [1.967, 4.912, 17.227], [4.389, 7.066, 17.129], [7.85, 7.107, 16.724]]}, "structure_after_r2SCAN": {"cell_angstrom": [10.5, 10.5, 30.0], "elements": "O Si O O Si O O O O O O O Si Si O O Si Si O O Si O O O O O O Si Si O Si Si O Si Si Si O Si O O O Si Si O O O O O Si Si O O Si Si O O O O O O Si O O O O Si O O O O Si O O O O Hf O O Hf O O O O O O O Hf O O O O O O Hf O O O O Hf O O O Hf Hf O O Hf Hf O O O O O O O O Hf O Hf O Hf Hf O Hf O Hf O Hf O Hf Hf O Hf O O Hf O Hf Hf O O Hf O Hf O O O Lu O V O V O O Lu O Lu O O V O Lu O O V O O O", "tags": "111010100010011100000100100111111011000101011111000100100001010010110010122222112211112221212122112212111122211111121222122221212111212122211211111111111111111111111111", "positions_angstrom": [[4.404, 3.846, 10.716], [7.492, 3.668, 12.298], [0.942, 2.47, 11.912], [10.174, 3.996, 5.438], [8.905, 1.488, 10.66], [6.128, 1.006, 5.916], [9.344, 0.743, 12.025], [4.032, 7.667, 8.539], [0.287, 7.834, 7.754], [8.171, 8.088, 8.103], [5.671, 1.259, 10.458], [9.475, 1.37, 5.829], [5.433, 10.312, 6.81], [3.147, 3.993, 9.669], [10.025, 8.645, 10.087], [1.187, 10.25, 11.537], [9.619, 8.668, 8.504], [2.504, 10.096, 7.072], [2.319, 4.42, 5.816], [2.261, 8.677, 6.27], [0.765, 8.012, 6.209], [6.93, 7.131, 10.157], [1.303, 0.606, 6.699], [10.314, 9.224, 5.599], [6.835, 7.197, 12.832], [5.412, 8.695, 6.493], [7.575, 3.194, 5.74], [10.256, 8.047, 13.912], [5.039, 0.135, 11.477], [2.502, 5.233, 10.558], [6.323, 6.426, 11.464], [0.45, 0.958, 12.33], [10.399, 4.198, 9.989], [4.936, 7.294, 7.235], [3.764, 5.14, 11.624], [0.73, 2.847, 10.343], [6.409, 2.52, 8.042], [6.594, 1.3, 9.103], [6.242, 6.45, 7.682], [2.152, 2.733, 9.618], [8.523, 5.543, 8.662], [0.812, 8.73, 11.095], [10.264, 0.127, 6.483], [7.998, 0.738, 9.606], [10.64, 5.472, 18.781], [6.85, 4.943, 11.523], [4.708, 6.462, 11.486], [6.24, 9.862, 12.461], [9.132, 2.937, 6.146], [0.816, 5.0, 6.07], [6.099, 10.469, 8.293], [2.147, 8.066, 10.473], [6.217, 2.586, 6.417], [9.75, 4.507, 8.536], [8.611, 4.222, 13.295], [9.269, 3.171, 7.75], [0.504, 5.069, 7.668], [4.152, 6.164, 6.359], [0.719, 6.55, 5.506], [4.404, 9.428, 10.58], [3.755, 4.588, 6.589], [0.521, 8.922, 15.065], [2.544, 9.824, 8.664], [3.454, 4.271, 8.153], [0.418, 7.927, 12.462], [7.463, 6.754, 8.675], [7.213, 3.81, 16.134], [10.283, 1.66, 9.824], [3.888, 0.28, 6.669], [4.923, 3.544, 6.091], [3.332, 8.73, 9.579], [9.679, 10.195, 7.946], [9.213, 8.138, 18.929], [3.287, 1.846, 22.32], [0.561, 1.838, 22.515], [4.691, 7.088, 22.81], [3.319, 0.09, 24.271], [8.571, 0.09, 24.272], [3.631, 8.692, 20.235], [4.816, 7.062, 20.685], [0.555, 5.335, 22.519], [8.565, 3.589, 24.286], [1.33, 1.675, 19.077], [3.263, 5.756, 19.111], [8.562, 3.838, 18.484], [1.997, 7.525, 20.42], [9.938, 3.585, 22.811], [3.315, 3.587, 24.281], [0.88, 0.083, 24.33], [9.874, 3.574, 16.305], [3.278, 5.332, 22.323], [10.136, 6.661, 14.712], [8.528, 5.333, 22.325], [1.391, 5.627, 20.402], [8.538, 1.849, 22.325], [0.562, 8.833, 22.512], [4.703, -0.028, 20.667], [9.163, 9.631, 16.801], [2.029, 1.838, 23.903], [8.568, 7.086, 24.276], [10.084, 6.812, 20.782], [6.126, 7.093, 24.34], [6.554, 7.38, 17.248], [8.529, -0.496, 18.665], [7.066, 4.061, 20.407], [2.107, -0.366, 20.212], [4.691, 3.589, 22.81], [7.28, 1.841, 23.907], [5.807, 8.837, 22.519], [5.176, 4.166, 18.055], [7.179, 0.756, 19.79], [6.355, 2.869, 13.082], [9.753, 3.731, 20.717], [4.471, 3.495, 20.69], [9.108, 1.55, 18.239], [0.876, 7.086, 24.335], [2.184, 0.142, 18.124], [6.131, 0.089, 24.333], [9.943, 7.084, 22.808], [6.124, 3.589, 24.339], [10.857, 8.766, 20.116], [4.697, 0.091, 22.807], [3.316, 7.086, 24.278], [7.275, 5.338, 23.911], [5.812, 1.842, 22.518], [8.256, 2.471, 20.116], [5.804, 5.341, 22.524], [5.462, 0.31, 18.813], [3.285, 8.836, 22.322], [5.3, 5.167, 19.882], [8.684, 5.443, 19.793], [1.9, 3.772, 20.096], [2.027, 8.833, 23.903], [9.734, -0.105, 20.448], [8.537, 8.836, 22.323], [2.928, 2.111, 20.291], [0.874, 3.585, 24.337], [9.948, 0.085, 22.805], [7.278, 8.838, 23.905], [3.846, 1.508, 18.577], [6.668, 9.231, 18.129], [2.024, 5.333, 23.907], [0.938, 9.078, 18.19], [10.333, 0.285, 15.54], [0.63, 0.919, 13.897], [8.797, 8.864, 13.742], [6.916, 6.283, 18.997], [8.846, 5.065, 15.09], [4.062, 0.863, 12.494], [5.699, 3.155, 16.798], [6.398, 1.72, 17.46], [3.156, 5.842, 17.355], [3.553, 4.62, 13.097], [8.588, 1.475, 15.679], [0.764, 3.45, 18.054], [3.958, 9.385, 18.348], [10.267, 7.687, 16.914], [4.587, 2.827, 15.621], [8.141, 2.843, 11.049], [8.507, 2.631, 16.884], [1.961, 6.914, 16.99], [4.373, 2.706, 13.423], [6.422, 8.585, 15.093], [1.257, 1.012, 16.595], [7.03, 8.751, 13.565], [2.449, 4.332, 17.007], [4.798, 6.513, 16.87], [8.197, 6.655, 16.531]]}, "run_times": ["melt and quench of 2 cells with the learned potential PET-MAD, 64 runs (168 atoms): 2,407 to 5,410 s each on 4 vCPUs (AMD EPYC, Intel Xeon).", "r²SCAN relaxation, 128 runs (168 atoms): 108 to 1,601 s each on 16 vCPUs (AMD EPYC, Intel Xeon).", "HSE06 single point, 4 runs (168 atoms): 664 to 1,218 s each on 16 vCPUs (AMD EPYC, Intel Xeon)."]}